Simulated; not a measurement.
{"material": "amorphous Hf₀.₆Sn₀.₄O₂ on GaN", "family": "amorphous insulators on GaN and silicon carbide", "design": {"channel": "GaN", "host": "Hf", "guest": "Sn", "share": 0.4, "nitrogen": 0}, "what": "one periodic stack of amorphous Hf₀.₆Sn₀.₄O₂ and GaN(0001), with two interfaces", "formula": "Ga120Hf21Sn14H18N120O79", "method": "Quenched from the melt with the learned potential PET-MAD, and partly relaxed in r²SCAN with the channel's inner planes held. The barriers use this stack's line-up, HSE06 edges for the channel, and dielectric-dependent PBE0 edges for the vibrating glass. The channel is two mirrored halves, whose backs are capped with hydrogen and face each other across a gap.", "check_against_measurements": {"summary": "Barriers for holes were compared with 18 photoemission values from three groups, mostly of simple oxides on GaN. A change of insulator within one group's values was 0.63 eV off, against 1.03 eV for predicting no change, but among the metal oxides alone it was hardly better than predicting no change. Barriers for electrons failed the same check (1.6 eV off, no better than no change), and oxynitrides, the interface's own dipole and the other properties are unchecked.", "properties": {"barrier for holes": {"bar": "missed, with an error in a change of 0.63 eV, where 0.5 was allowed and predicting no change gives 1.03", "least_change_taken_as_resolved": "0.65 eV"}}, "failed": {"barrier for electrons": "an error in a change of 1.63 eV, against a bar of 0.50 and 1.60 for predicting no change"}}, "known_limit": "Against 12 measured cases on GaN and SiC, ten of this method's conduction edges were within about 0.8 eV, as often high as low. MgO's was about 3 eV too low, and that of an oxide of Al and Ti 1.5 eV too high. So a change in the barrier for electrons between insulators was no better than predicting none.", "caveats": ["By our own rule, a cell is partly crystallised if its cations' strongest Bragg peak is over half a perfect crystal's. Glassy ones have 0.15 to 0.4 of it, and some lie between.", "The hybrid's gaps of these glasses can miss those of real films by about 2 eV either way. Silica's is 9.9 eV against a measured 8.9 (Afanas'ev and Stesmans, 2000), and MgO's barriers on GaN are 2.3 eV for holes and 0.1 for electrons, against a measured 1.2 and 2.8 (Supardan and colleagues, 2019)."], "against_photoemission": "This very pair wasn't compared. In the check's HfO₂ on GaN, the barrier for holes is 0.31 eV above the median of 2 series of measurements (whose values span 1.3 eV). This design may miss by another amount.", "quench_ps": 13.8, "partly_crystallised": false, "strongest_bragg_peak_of_the_cations": 0.324, "barriers_ev": {"electrons": 0.291, "holes": 1.157}, "r2scan_gap_at_one_k_point_ev": 2.415, "largest_force_left_ev_angstrom": 0.043, "structure_from_learned_potential": {"lattice_angstrom": [[9.567, 5.524, 0.0], [-9.567, 5.524, 0.0], [0.0, 0.0, 44.421]], "sites_fractional": [["Ga", 0.9992, 0.4943, 0.6314], ["Ga", 0.1658, 0.8287, 0.6327], ["Ga", 0.9995, 0.9966, 0.6319], ["Ga", 0.1644, 0.332, 0.6308], ["Ga", 0.3317, 0.6646, 0.6319], ["Ga", 0.3304, 0.1646, 0.6315], ["Ga", 0.4982, 0.4966, 0.6304], ["Ga", 0.6668, 0.8311, 0.6314], ["Ga", 0.4987, 0.999, 0.6315], ["Ga", 0.6644, 0.3298, 0.6327], ["Ga", 0.833, 0.6628, 0.6311], ["Ga", 0.8334, 0.1654, 0.6313], ["N", 0.1645, 0.6619, 0.617], ["N", 0.3299, 0.9975, 0.6172], ["N", 0.1646, 0.1648, 0.6174], ["N", 0.3324, 0.4981, 0.6169], ["N", 0.4998, 0.8313, 0.6178], ["N", 0.4988, 0.3303, 0.6173], ["N", 0.6658, 0.664, 0.617], ["N", 0.833, 0.9975, 0.6173], ["N", 0.6674, 0.1662, 0.6172], ["N", 0.8317, 0.4951, 0.6173], ["N", 0.9994, 0.8302, 0.6177], ["N", 0.999, 0.3298, 0.6162], ["Ga", 0.1663, 0.6661, 0.5734], ["Ga", 0.3326, 0.9994, 0.5735], ["Ga", 0.1665, 0.1664, 0.5733], ["Ga", 0.3331, 0.5, 0.5731], ["Ga", 0.5, 0.833, 0.5736], ["Ga", 0.5001, 0.3327, 0.5733], ["Ga", 0.6668, 0.6666, 0.5731], ["Ga", 0.8335, 0.9998, 0.5734], ["Ga", 0.667, 0.1669, 0.5734], ["Ga", 0.833, 0.4989, 0.5734], ["Ga", 0.0003, 0.833, 0.5736], ["Ga", 0.9998, 0.333, 0.5728], ["N", 0.0, 0.5, 0.5588], ["N", 0.1667, 0.8333, 0.5588], ["N", 0.0, 0.0, 0.5588], ["N", 0.1667, 0.3333, 0.5588], ["N", 0.3333, 0.6667, 0.5588], ["N", 0.3333, 0.1667, 0.5588], ["N", 0.5, 0.5, 0.5588], ["N", 0.6667, 0.8333, 0.5588], ["N", 0.5, 0.0, 0.5588], ["N", 0.6667, 0.3333, 0.5588], ["N", 0.8333, 0.6667, 0.5588], ["N", 0.8333, 0.1667, 0.5588], ["Ga", 0.0, 0.5, 0.5147], ["Ga", 0.1667, 0.8333, 0.5147], ["Ga", 0.0, 0.0, 0.5147], ["Ga", 0.1667, 0.3333, 0.5147], ["Ga", 0.3333, 0.6667, 0.5147], ["Ga", 0.3333, 0.1667, 0.5147], ["Ga", 0.5, 0.5, 0.5147], ["Ga", 0.6667, 0.8333, 0.5147], ["Ga", 0.5, 0.0, 0.5147], ["Ga", 0.6667, 0.3333, 0.5147], ["Ga", 0.8333, 0.6667, 0.5147], ["Ga", 0.8333, 0.1667, 0.5147], ["N", 0.1667, 0.6667, 0.5003], ["N", 0.3333, 1.0, 0.5003], ["N", 0.1667, 0.1667, 0.5003], ["N", 0.3333, 0.5, 0.5003], ["N", 0.5, 0.8333, 0.5003], ["N", 0.5, 0.3333, 0.5003], ["N", 0.6667, 0.6667, 0.5003], ["N", 0.8333, 1.0, 0.5003], ["N", 0.6667, 0.1667, 0.5003], ["N", 0.8333, 0.5, 0.5003], ["N", 0.0, 0.8333, 0.5003], ["N", 1.0, 0.3333, 0.5003], ["Ga", 0.1667, 0.6667, 0.4562], ["Ga", 0.3333, 1.0, 0.4562], ["Ga", 0.1667, 0.1667, 0.4562], ["Ga", 0.3333, 0.5, 0.4562], ["Ga", 0.5, 0.8333, 0.4562], ["Ga", 0.5, 0.3333, 0.4562], ["Ga", 0.6667, 0.6667, 0.4562], ["Ga", 0.8333, 1.0, 0.4562], ["Ga", 0.6667, 0.1667, 0.4562], ["Ga", 0.8333, 0.5, 0.4562], ["Ga", 0.0, 0.8333, 0.4562], ["Ga", 1.0, 0.3333, 0.4562], ["N", 0.0, 0.5, 0.4418], ["N", 0.1667, 0.8333, 0.4418], ["N", 0.0, 0.0, 0.4418], ["N", 0.1667, 0.3333, 0.4418], ["N", 0.3333, 0.6667, 0.4418], ["N", 0.3333, 0.1667, 0.4418], ["N", 0.5, 0.5, 0.4418], ["N", 0.6667, 0.8333, 0.4418], ["N", 0.5, 0.0, 0.4418], ["N", 0.6667, 0.3333, 0.4418], ["N", 0.8333, 0.6667, 0.4418], ["N", 0.8333, 0.1667, 0.4418], ["Ga", 0.0, 0.5, 0.3978], ["Ga", 0.1667, 0.8333, 0.3978], ["Ga", 0.0, 0.0, 0.3978], ["Ga", 0.1667, 0.3333, 0.3978], ["Ga", 0.3333, 0.6667, 0.3978], ["Ga", 0.3333, 0.1667, 0.3978], ["Ga", 0.5, 0.5, 0.3978], ["Ga", 0.6667, 0.8333, 0.3978], ["Ga", 0.5, 0.0, 0.3978], ["Ga", 0.6667, 0.3333, 0.3978], ["Ga", 0.8333, 0.6667, 0.3978], ["Ga", 0.8333, 0.1667, 0.3978], ["N", 0.1667, 0.6667, 0.3834], ["N", 0.3333, 1.0, 0.3834], ["N", 0.1667, 0.1667, 0.3834], ["N", 0.3333, 0.5, 0.3834], ["N", 0.5, 0.8333, 0.3834], ["N", 0.5, 0.3333, 0.3834], ["N", 0.6667, 0.6667, 0.3834], ["N", 0.8333, 1.0, 0.3834], ["N", 0.6667, 0.1667, 0.3834], ["N", 0.8333, 0.5, 0.3834], ["N", 0.0, 0.8333, 0.3834], ["N", 1.0, 0.3333, 0.3834], ["H", 0.3333, 1.0, 0.3604], ["H", 0.1667, 0.1667, 0.3604], ["H", 0.3333, 0.5, 0.3604], ["H", 0.5, 0.8333, 0.3604], ["H", 0.6667, 0.6667, 0.3604], ["H", 0.6667, 0.1667, 0.3604], ["H", 0.8333, 0.5, 0.3604], ["H", 0.0, 0.8333, 0.3604], ["H", 1.0, 0.3333, 0.3604], ["Ga", 0.9984, 0.5026, 0.0014], ["Ga", 0.1648, 0.834, 0.9999], ["Ga", 0.0004, 0.0038, 0.998], ["Ga", 0.167, 0.3386, 0.0024], ["Ga", 0.3342, 0.6764, 0.001], ["Ga", 0.3321, 0.1699, 0.0004], ["Ga", 0.4972, 0.5043, 0.0006], ["Ga", 0.6718, 0.8376, 0.9998], ["Ga", 0.4993, 0.005, 0.9995], ["Ga", 0.6671, 0.3371, 0.9987], ["Ga", 0.835, 0.6672, 0.0003], ["Ga", 0.8333, 0.1715, 0.0002], ["N", 0.1662, 0.6687, 0.0156], ["N", 0.3319, 0.0028, 0.0142], ["N", 0.166, 0.1689, 0.0143], ["N", 0.3336, 0.5078, 0.015], ["N", 0.5053, 0.8405, 0.0137], ["N", 0.4988, 0.3374, 0.0138], ["N", 0.6669, 0.6691, 0.0142], ["N", 0.8354, 0.0047, 0.014], ["N", 0.6656, 0.1697, 0.0141], ["N", 0.8303, 0.5002, 0.0153], ["N", 0.9988, 0.838, 0.0139], ["N", 0.9992, 0.3354, 0.0152], ["Ga", 0.1666, 0.6668, 0.0588], ["Ga", 0.3331, 0.0001, 0.0582], ["Ga", 0.1663, 0.1661, 0.0583], ["Ga", 0.3338, 0.5014, 0.0588], ["Ga", 0.5013, 0.8347, 0.0581], ["Ga", 0.5004, 0.3339, 0.058], ["Ga", 0.667, 0.6671, 0.0582], ["Ga", 0.8341, 0.0007, 0.058], ["Ga", 0.6666, 0.1672, 0.058], ["Ga", 0.8325, 0.4997, 0.0586], ["Ga", 0.9999, 0.8343, 0.0579], ["Ga", 0.9995, 0.3335, 0.0588], ["N", 0.0, 0.5, 0.0729], ["N", 0.1667, 0.8333, 0.0729], ["N", 0.0, 0.0, 0.0729], ["N", 0.1667, 0.3333, 0.0729], ["N", 0.3333, 0.6667, 0.0729], ["N", 0.3333, 0.1667, 0.0729], ["N", 0.5, 0.5, 0.0729], ["N", 0.6667, 0.8333, 0.0729], ["N", 0.5, 0.0, 0.0729], ["N", 0.6667, 0.3333, 0.0729], ["N", 0.8333, 0.6667, 0.0729], ["N", 0.8333, 0.1667, 0.0729], ["Ga", 0.0, 0.5, 0.1169], ["Ga", 0.1667, 0.8333, 0.1169], ["Ga", 0.0, 0.0, 0.1169], ["Ga", 0.1667, 0.3333, 0.1169], ["Ga", 0.3333, 0.6667, 0.1169], ["Ga", 0.3333, 0.1667, 0.1169], ["Ga", 0.5, 0.5, 0.1169], ["Ga", 0.6667, 0.8333, 0.1169], ["Ga", 0.5, 0.0, 0.1169], ["Ga", 0.6667, 0.3333, 0.1169], ["Ga", 0.8333, 0.6667, 0.1169], ["Ga", 0.8333, 0.1667, 0.1169], ["N", 0.1667, 0.6667, 0.1313], ["N", 0.3333, 1.0, 0.1313], ["N", 0.1667, 0.1667, 0.1313], ["N", 0.3333, 0.5, 0.1313], ["N", 0.5, 0.8333, 0.1313], ["N", 0.5, 0.3333, 0.1313], ["N", 0.6667, 0.6667, 0.1313], ["N", 0.8333, 1.0, 0.1313], ["N", 0.6667, 0.1667, 0.1313], ["N", 0.8333, 0.5, 0.1313], ["N", 0.0, 0.8333, 0.1313], ["N", 1.0, 0.3333, 0.1313], ["Ga", 0.1667, 0.6667, 0.1754], ["Ga", 0.3333, 1.0, 0.1754], ["Ga", 0.1667, 0.1667, 0.1754], ["Ga", 0.3333, 0.5, 0.1754], ["Ga", 0.5, 0.8333, 0.1754], ["Ga", 0.5, 0.3333, 0.1754], ["Ga", 0.6667, 0.6667, 0.1754], ["Ga", 0.8333, 1.0, 0.1754], ["Ga", 0.6667, 0.1667, 0.1754], ["Ga", 0.8333, 0.5, 0.1754], ["Ga", 0.0, 0.8333, 0.1754], ["Ga", 1.0, 0.3333, 0.1754], ["N", 0.0, 0.5, 0.1898], ["N", 0.1667, 0.8333, 0.1898], ["N", 0.0, 0.0, 0.1898], ["N", 0.1667, 0.3333, 0.1898], ["N", 0.3333, 0.6667, 0.1898], ["N", 0.3333, 0.1667, 0.1898], ["N", 0.5, 0.5, 0.1898], ["N", 0.6667, 0.8333, 0.1898], ["N", 0.5, 0.0, 0.1898], ["N", 0.6667, 0.3333, 0.1898], ["N", 0.8333, 0.6667, 0.1898], ["N", 0.8333, 0.1667, 0.1898], ["Ga", 0.0, 0.5, 0.2339], ["Ga", 0.1667, 0.8333, 0.2339], ["Ga", 0.0, 0.0, 0.2339], ["Ga", 0.1667, 0.3333, 0.2339], ["Ga", 0.3333, 0.6667, 0.2339], ["Ga", 0.3333, 0.1667, 0.2339], ["Ga", 0.5, 0.5, 0.2339], ["Ga", 0.6667, 0.8333, 0.2339], ["Ga", 0.5, 0.0, 0.2339], ["Ga", 0.6667, 0.3333, 0.2339], ["Ga", 0.8333, 0.6667, 0.2339], ["Ga", 0.8333, 0.1667, 0.2339], ["N", 0.1667, 0.6667, 0.2483], ["N", 0.3333, 1.0, 0.2483], ["N", 0.1667, 0.1667, 0.2483], ["N", 0.3333, 0.5, 0.2483], ["N", 0.5, 0.8333, 0.2483], ["N", 0.5, 0.3333, 0.2483], ["N", 0.6667, 0.6667, 0.2483], ["N", 0.8333, 1.0, 0.2483], ["N", 0.6667, 0.1667, 0.2483], ["N", 0.8333, 0.5, 0.2483], ["N", 0.0, 0.8333, 0.2483], ["N", 1.0, 0.3333, 0.2483], ["H", 0.3333, 1.0, 0.2712], ["H", 0.1667, 0.1667, 0.2712], ["H", 0.3333, 0.5, 0.2712], ["H", 0.5, 0.8333, 0.2712], ["H", 0.6667, 0.6667, 0.2712], ["H", 0.6667, 0.1667, 0.2712], ["H", 0.8333, 0.5, 0.2712], ["H", 0.0, 0.8333, 0.2712], ["H", 1.0, 0.3333, 0.2712], ["Sn", 0.3122, 0.5318, 0.9349], ["O", 0.3022, 0.3852, 0.9083], ["O", 0.9754, 0.4615, 0.6725], ["O", 0.0028, 0.9949, 0.6738], ["Sn", 0.6765, 0.6608, 0.939], ["O", 0.8107, 0.632, 0.6722], ["O", 0.9516, 0.538, 0.792], ["O", 0.9843, 0.9797, 0.841], ["Hf", 0.839, 0.0304, 0.9291], ["Sn", 0.3307, 0.4876, 0.6975], ["Sn", 0.4932, 0.1895, 0.9344], ["O", 0.6778, 0.2995, 0.8539], ["O", 0.0024, 0.1503, 0.7175], ["Hf", 0.3654, 0.311, 0.8737], ["Hf", 0.5688, 0.8259, 0.7442], ["O", 0.2476, 0.7847, 0.9042], ["O", 0.7912, 0.9308, 0.788], ["O", 0.1336, 0.5129, 0.9174], ["Sn", 0.8333, 0.9966, 0.6972], ["O", 0.4694, 0.8609, 0.8692], ["O", 0.0342, 0.9484, 0.7368], ["O", 0.329, 0.1793, 0.9574], ["O", 0.3469, 0.4565, 0.8446], ["O", 0.0195, 0.2651, 0.8433], ["Hf", 0.513, 0.2218, 0.817], ["O", 0.1245, 0.5831, 0.8562], ["O", 0.331, 0.1822, 0.8387], ["O", 0.2194, 0.7573, 0.7552], ["O", 0.4218, 0.8451, 0.7224], ["O", 0.8371, 0.1751, 0.9585], ["O", 0.6522, 0.3253, 0.9576], ["O", 0.0121, 0.6041, 0.7235], ["Hf", 0.8313, 0.4884, 0.7007], ["O", 0.1965, 0.4885, 0.7924], ["O", 0.7207, 0.9929, 0.8481], ["O", 0.2661, 0.3027, 0.7256], ["O", 0.8549, 0.1631, 0.6726], ["O", 0.5734, 0.7215, 0.8379], ["O", 0.0068, 0.035, 0.9562], ["Hf", 0.6238, 0.7953, 0.8791], ["O", 0.6495, 0.3248, 0.675], ["Sn", 0.1884, 0.3189, 0.767], ["Hf", 0.5062, 0.5561, 0.8071], ["Hf", 0.7275, 0.1837, 0.7569], ["O", 0.7202, 0.6392, 0.7868], ["O", 0.6621, 0.6165, 0.8951], ["O", 0.8278, 0.8894, 0.8945], ["Sn", 0.2597, 0.7849, 0.858], ["O", 0.148, 0.8043, 0.9603], ["O", 0.3205, 0.6489, 0.6733], ["O", 0.1879, 0.5205, 0.7197], ["Sn", 0.9581, 0.8307, 0.869], ["O", 0.3416, 0.0689, 0.7894], ["O", 0.0205, 0.3366, 0.7529], ["Hf", 0.0861, 0.5528, 0.7628], ["O", 0.1518, 0.8822, 0.8497], ["O", 0.3476, 0.7024, 0.9591], ["O", 0.8252, 0.6484, 0.9591], ["Hf", 0.5379, 0.877, 0.816], ["O", 0.2358, 0.1366, 0.8963], ["Hf", 0.1591, 0.0161, 0.8141], ["Sn", 0.1666, 0.4529, 0.8368], ["O", 0.8248, 0.3203, 0.7221], ["O", 0.5327, 0.3355, 0.8992], ["O", 0.8424, 0.6259, 0.8498], ["O", 0.0094, 0.2029, 0.9139], ["O", 0.5065, 0.7204, 0.7832], ["O", 0.1642, 0.3427, 0.6729], ["O", 0.6932, 0.8282, 0.6733], ["Sn", 0.1738, 0.1953, 0.9326], ["O", 0.1675, 0.8046, 0.6729], ["O", 0.5005, 0.0081, 0.6718], ["O", 0.9827, 0.764, 0.9064], ["O", 0.0928, 0.1459, 0.7934], ["O", 0.4742, 0.6941, 0.9115], ["O", 0.7193, 0.027, 0.7299], ["Hf", 0.0594, 0.6656, 0.929], ["O", 0.7921, 0.2156, 0.8991], ["O", 0.9769, 0.492, 0.961], ["O", 0.548, 0.9723, 0.7741], ["O", 0.7105, 0.8447, 0.9576], ["Hf", 0.4371, 0.8656, 0.9236], ["O", 0.1876, 0.3538, 0.9611], ["Sn", 0.7286, 0.47, 0.8811], ["O", 0.4757, 0.0602, 0.9016], ["Hf", 0.6629, 0.6437, 0.6994], ["O", 0.7549, 0.8141, 0.7291], ["O", 0.8763, 0.484, 0.9081], ["O", 0.4922, 0.6306, 0.7226], ["Hf", 0.8979, 0.0946, 0.8191], ["O", 0.2951, 0.0217, 0.7198], ["Hf", 0.1544, 0.0906, 0.7075], ["Sn", 0.8807, 0.8395, 0.7667], ["O", 0.4804, 0.0092, 0.9578], ["O", 0.0239, 0.8414, 0.7932], ["Hf", 0.6365, 0.1005, 0.872], ["O", 0.4942, 0.5056, 0.6725], ["O", 0.3345, 0.7891, 0.8171], ["O", 0.6674, 0.3253, 0.7869], ["O", 0.533, 0.0626, 0.8303], ["Hf", 0.3664, 0.9612, 0.7554], ["Sn", 0.0006, 0.3256, 0.7025], ["Hf", 0.9389, 0.3477, 0.9269], ["O", 0.5767, 0.4377, 0.8305], ["Hf", 0.7795, 0.5197, 0.8074], ["O", 0.7094, 0.5314, 0.7253], ["Hf", 0.2241, 0.7216, 0.7041], ["Sn", 0.4823, 0.1482, 0.6944], ["O", 0.8098, 0.1804, 0.7958], ["O", 0.6446, 0.9569, 0.9094], ["O", 0.3276, 0.1706, 0.6735], ["O", 0.3812, 0.3957, 0.7828], ["O", 0.5437, 0.1505, 0.7369], ["O", 0.4915, 0.5345, 0.9587]]}, "structure_after_r2scan": {"lattice_angstrom": [[9.567, 5.524, 0.0], [-9.567, 5.524, 0.0], [0.0, 0.0, 44.421]], "sites_fractional": [["Ga", 0.9995, 0.4939, 0.6313], ["Ga", 0.1666, 0.8281, 0.6327], ["Ga", 0.0, 0.9962, 0.6317], ["Ga", 0.1645, 0.3311, 0.6307], ["Ga", 0.3316, 0.6636, 0.6318], ["Ga", 0.3306, 0.1638, 0.6314], ["Ga", 0.4985, 0.4958, 0.6302], ["Ga", 0.6675, 0.8307, 0.6314], ["Ga", 0.4991, 0.9985, 0.6314], ["Ga", 0.6646, 0.3288, 0.6326], ["Ga", 0.8335, 0.6621, 0.6311], ["Ga", 0.8336, 0.1646, 0.6313], ["N", 0.1649, 0.6615, 0.617], ["N", 0.3303, 0.997, 0.6172], ["N", 0.165, 0.1644, 0.6173], ["N", 0.3326, 0.4973, 0.6169], ["N", 0.5002, 0.8305, 0.618], ["N", 0.4992, 0.3296, 0.6173], ["N", 0.6663, 0.6634, 0.6171], ["N", 0.8335, 0.997, 0.6172], ["N", 0.668, 0.1657, 0.6172], ["N", 0.832, 0.4944, 0.6174], ["N", 0.9999, 0.8296, 0.6178], ["N", 0.9993, 0.3294, 0.6164], ["Ga", 0.1664, 0.6661, 0.5734], ["Ga", 0.3326, 0.9994, 0.5735], ["Ga", 0.1666, 0.1664, 0.5733], ["Ga", 0.3331, 0.4999, 0.5731], ["Ga", 0.5, 0.833, 0.5736], ["Ga", 0.5002, 0.3326, 0.5733], ["Ga", 0.6669, 0.6666, 0.5732], ["Ga", 0.8335, 0.9999, 0.5733], ["Ga", 0.6671, 0.167, 0.5734], ["Ga", 0.833, 0.4988, 0.5735], ["Ga", 0.0005, 0.8329, 0.5736], ["Ga", 0.9999, 0.333, 0.5729], ["N", 0.0, 0.5, 0.5588], ["N", 0.1667, 0.8333, 0.5588], ["N", 0.0, 0.0, 0.5588], ["N", 0.1667, 0.3333, 0.5588], ["N", 0.3333, 0.6667, 0.5588], ["N", 0.3333, 0.1667, 0.5588], ["N", 0.5, 0.5, 0.5588], ["N", 0.6667, 0.8333, 0.5588], ["N", 0.5, 0.0, 0.5588], ["N", 0.6667, 0.3333, 0.5588], ["N", 0.8333, 0.6667, 0.5588], ["N", 0.8333, 0.1667, 0.5588], ["Ga", 0.0, 0.5, 0.5147], ["Ga", 0.1667, 0.8333, 0.5147], ["Ga", 0.0, 0.0, 0.5147], ["Ga", 0.1667, 0.3333, 0.5147], ["Ga", 0.3333, 0.6667, 0.5147], ["Ga", 0.3333, 0.1667, 0.5147], ["Ga", 0.5, 0.5, 0.5147], ["Ga", 0.6667, 0.8333, 0.5147], ["Ga", 0.5, 0.0, 0.5147], ["Ga", 0.6667, 0.3333, 0.5147], ["Ga", 0.8333, 0.6667, 0.5147], ["Ga", 0.8333, 0.1667, 0.5147], ["N", 0.1667, 0.6667, 0.5003], ["N", 0.3333, 1.0, 0.5003], ["N", 0.1667, 0.1667, 0.5003], ["N", 0.3333, 0.5, 0.5003], ["N", 0.5, 0.8333, 0.5003], ["N", 0.5, 0.3333, 0.5003], ["N", 0.6667, 0.6667, 0.5003], ["N", 0.8333, 1.0, 0.5003], ["N", 0.6667, 0.1667, 0.5003], ["N", 0.8333, 0.5, 0.5003], ["N", 0.0, 0.8333, 0.5003], ["N", 1.0, 0.3333, 0.5003], ["Ga", 0.1667, 0.6667, 0.4562], ["Ga", 0.3333, 1.0, 0.4562], ["Ga", 0.1667, 0.1667, 0.4562], ["Ga", 0.3333, 0.5, 0.4562], ["Ga", 0.5, 0.8333, 0.4562], ["Ga", 0.5, 0.3333, 0.4562], ["Ga", 0.6667, 0.6667, 0.4562], ["Ga", 0.8333, 1.0, 0.4562], ["Ga", 0.6667, 0.1667, 0.4562], ["Ga", 0.8333, 0.5, 0.4562], ["Ga", 0.0, 0.8333, 0.4562], ["Ga", 1.0, 0.3333, 0.4562], ["N", 0.0, 0.5, 0.4418], ["N", 0.1667, 0.8333, 0.4418], ["N", 0.0, 0.0, 0.4418], ["N", 0.1667, 0.3333, 0.4418], ["N", 0.3333, 0.6667, 0.4418], ["N", 0.3333, 0.1667, 0.4418], ["N", 0.5, 0.5, 0.4418], ["N", 0.6667, 0.8333, 0.4418], ["N", 0.5, 0.0, 0.4418], ["N", 0.6667, 0.3333, 0.4418], ["N", 0.8333, 0.6667, 0.4418], ["N", 0.8333, 0.1667, 0.4418], ["Ga", 0.0, 0.5, 0.3978], ["Ga", 0.1667, 0.8333, 0.3978], ["Ga", 0.0, 0.0, 0.3978], ["Ga", 0.1667, 0.3333, 0.3978], ["Ga", 0.3333, 0.6667, 0.3978], ["Ga", 0.3333, 0.1667, 0.3978], ["Ga", 0.5, 0.5, 0.3978], ["Ga", 0.6667, 0.8333, 0.3978], ["Ga", 0.5, 0.0, 0.3978], ["Ga", 0.6667, 0.3333, 0.3978], ["Ga", 0.8333, 0.6667, 0.3978], ["Ga", 0.8333, 0.1667, 0.3978], ["N", 0.1667, 0.6667, 0.3834], ["N", 0.3333, 1.0, 0.3834], ["N", 0.1667, 0.1667, 0.3834], ["N", 0.3333, 0.5, 0.3834], ["N", 0.5, 0.8333, 0.3834], ["N", 0.5, 0.3333, 0.3834], ["N", 0.6667, 0.6667, 0.3834], ["N", 0.8333, 1.0, 0.3834], ["N", 0.6667, 0.1667, 0.3834], ["N", 0.8333, 0.5, 0.3834], ["N", 0.0, 0.8333, 0.3834], ["N", 1.0, 0.3333, 0.3834], ["H", 0.3333, 1.0, 0.3604], ["H", 0.1667, 0.1667, 0.3604], ["H", 0.3333, 0.5, 0.3604], ["H", 0.5, 0.8333, 0.3604], ["H", 0.6667, 0.6667, 0.3604], ["H", 0.6667, 0.1667, 0.3604], ["H", 0.8333, 0.5, 0.3604], ["H", 0.0, 0.8333, 0.3604], ["H", 1.0, 0.3333, 0.3604], ["Ga", 0.0, 0.5031, 0.0013], ["Ga", 0.165, 0.8335, 0.9998], ["Ga", 0.002, 0.0037, 0.9982], ["Ga", 0.1679, 0.3381, 0.0022], ["Ga", 0.3352, 0.6762, 0.0008], ["Ga", 0.3338, 0.1698, 0.0004], ["Ga", 0.4983, 0.504, 0.001], ["Ga", 0.6731, 0.838, 0.0001], ["Ga", 0.5003, 0.0046, 0.9995], ["Ga", 0.6684, 0.3371, 0.9987], ["Ga", 0.8341, 0.6668, 0.9996], ["Ga", 0.8346, 0.1714, 1.0], ["N", 0.1677, 0.6691, 0.0155], ["N", 0.3328, 0.0026, 0.0141], ["N", 0.1677, 0.169, 0.0142], ["N", 0.3342, 0.5075, 0.015], ["N", 0.506, 0.8403, 0.0137], ["N", 0.5003, 0.3373, 0.0139], ["N", 0.6673, 0.6694, 0.0145], ["N", 0.8371, 0.0051, 0.014], ["N", 0.6671, 0.1695, 0.0141], ["N", 0.832, 0.501, 0.0149], ["N", 0.9988, 0.837, 0.0137], ["N", 0.0003, 0.3355, 0.0151], ["Ga", 0.1667, 0.6668, 0.0588], ["Ga", 0.3331, 0.0, 0.0581], ["Ga", 0.1665, 0.1662, 0.0583], ["Ga", 0.3337, 0.5014, 0.0587], ["Ga", 0.5013, 0.8347, 0.0581], ["Ga", 0.5005, 0.3338, 0.0581], ["Ga", 0.6672, 0.6672, 0.0583], ["Ga", 0.8343, 0.0009, 0.058], ["Ga", 0.6668, 0.1672, 0.058], ["Ga", 0.8327, 0.4999, 0.0584], ["Ga", 0.9997, 0.8339, 0.0578], ["Ga", 0.9996, 0.3335, 0.0587], ["N", 0.0, 0.5, 0.0729], ["N", 0.1667, 0.8333, 0.0729], ["N", 0.0, 0.0, 0.0729], ["N", 0.1667, 0.3333, 0.0729], ["N", 0.3333, 0.6667, 0.0729], ["N", 0.3333, 0.1667, 0.0729], ["N", 0.5, 0.5, 0.0729], ["N", 0.6667, 0.8333, 0.0729], ["N", 0.5, 0.0, 0.0729], ["N", 0.6667, 0.3333, 0.0729], ["N", 0.8333, 0.6667, 0.0729], ["N", 0.8333, 0.1667, 0.0729], ["Ga", 0.0, 0.5, 0.1169], ["Ga", 0.1667, 0.8333, 0.1169], ["Ga", 0.0, 0.0, 0.1169], ["Ga", 0.1667, 0.3333, 0.1169], ["Ga", 0.3333, 0.6667, 0.1169], ["Ga", 0.3333, 0.1667, 0.1169], ["Ga", 0.5, 0.5, 0.1169], ["Ga", 0.6667, 0.8333, 0.1169], ["Ga", 0.5, 0.0, 0.1169], ["Ga", 0.6667, 0.3333, 0.1169], ["Ga", 0.8333, 0.6667, 0.1169], ["Ga", 0.8333, 0.1667, 0.1169], ["N", 0.1667, 0.6667, 0.1313], ["N", 0.3333, 1.0, 0.1313], ["N", 0.1667, 0.1667, 0.1313], ["N", 0.3333, 0.5, 0.1313], ["N", 0.5, 0.8333, 0.1313], ["N", 0.5, 0.3333, 0.1313], ["N", 0.6667, 0.6667, 0.1313], ["N", 0.8333, 1.0, 0.1313], ["N", 0.6667, 0.1667, 0.1313], ["N", 0.8333, 0.5, 0.1313], ["N", 0.0, 0.8333, 0.1313], ["N", 1.0, 0.3333, 0.1313], ["Ga", 0.1667, 0.6667, 0.1754], ["Ga", 0.3333, 1.0, 0.1754], ["Ga", 0.1667, 0.1667, 0.1754], ["Ga", 0.3333, 0.5, 0.1754], ["Ga", 0.5, 0.8333, 0.1754], ["Ga", 0.5, 0.3333, 0.1754], ["Ga", 0.6667, 0.6667, 0.1754], ["Ga", 0.8333, 1.0, 0.1754], ["Ga", 0.6667, 0.1667, 0.1754], ["Ga", 0.8333, 0.5, 0.1754], ["Ga", 0.0, 0.8333, 0.1754], ["Ga", 1.0, 0.3333, 0.1754], ["N", 0.0, 0.5, 0.1898], ["N", 0.1667, 0.8333, 0.1898], ["N", 0.0, 0.0, 0.1898], ["N", 0.1667, 0.3333, 0.1898], ["N", 0.3333, 0.6667, 0.1898], ["N", 0.3333, 0.1667, 0.1898], ["N", 0.5, 0.5, 0.1898], ["N", 0.6667, 0.8333, 0.1898], ["N", 0.5, 0.0, 0.1898], ["N", 0.6667, 0.3333, 0.1898], ["N", 0.8333, 0.6667, 0.1898], ["N", 0.8333, 0.1667, 0.1898], ["Ga", 0.0, 0.5, 0.2339], ["Ga", 0.1667, 0.8333, 0.2339], ["Ga", 0.0, 0.0, 0.2339], ["Ga", 0.1667, 0.3333, 0.2339], ["Ga", 0.3333, 0.6667, 0.2339], ["Ga", 0.3333, 0.1667, 0.2339], ["Ga", 0.5, 0.5, 0.2339], ["Ga", 0.6667, 0.8333, 0.2339], ["Ga", 0.5, 0.0, 0.2339], ["Ga", 0.6667, 0.3333, 0.2339], ["Ga", 0.8333, 0.6667, 0.2339], ["Ga", 0.8333, 0.1667, 0.2339], ["N", 0.1667, 0.6667, 0.2483], ["N", 0.3333, 1.0, 0.2483], ["N", 0.1667, 0.1667, 0.2483], ["N", 0.3333, 0.5, 0.2483], ["N", 0.5, 0.8333, 0.2483], ["N", 0.5, 0.3333, 0.2483], ["N", 0.6667, 0.6667, 0.2483], ["N", 0.8333, 1.0, 0.2483], ["N", 0.6667, 0.1667, 0.2483], ["N", 0.8333, 0.5, 0.2483], ["N", 0.0, 0.8333, 0.2483], ["N", 1.0, 0.3333, 0.2483], ["H", 0.3333, 1.0, 0.2712], ["H", 0.1667, 0.1667, 0.2712], ["H", 0.3333, 0.5, 0.2712], ["H", 0.5, 0.8333, 0.2712], ["H", 0.6667, 0.6667, 0.2712], ["H", 0.6667, 0.1667, 0.2712], ["H", 0.8333, 0.5, 0.2712], ["H", 0.0, 0.8333, 0.2712], ["H", 1.0, 0.3333, 0.2712], ["Sn", 0.3177, 0.5295, 0.9351], ["O", 0.31, 0.3848, 0.9084], ["O", 0.979, 0.4637, 0.6727], ["O", 0.0044, 0.996, 0.6735], ["Sn", 0.6701, 0.6615, 0.9383], ["O", 0.8119, 0.6299, 0.6722], ["O", 0.9579, 0.5356, 0.7935], ["O", 0.994, 0.9808, 0.8415], ["Hf", 0.8453, 0.029, 0.9291], ["Sn", 0.3303, 0.4842, 0.6973], ["Sn", 0.4973, 0.1875, 0.9344], ["O", 0.685, 0.3016, 0.8541], ["O", 0.0039, 0.1509, 0.7174], ["Hf", 0.3726, 0.311, 0.8738], ["Hf", 0.5677, 0.8233, 0.7427], ["O", 0.258, 0.7844, 0.904], ["O", 0.7983, 0.9273, 0.7895], ["O", 0.142, 0.5113, 0.9167], ["Sn", 0.8358, 0.9957, 0.6972], ["O", 0.4765, 0.8585, 0.8709], ["O", 0.0306, 0.9435, 0.7353], ["O", 0.333, 0.1781, 0.9573], ["O", 0.3525, 0.4556, 0.8446], ["O", 0.0259, 0.2687, 0.8424], ["Hf", 0.5185, 0.2182, 0.8172], ["O", 0.1333, 0.5868, 0.8561], ["O", 0.3381, 0.1811, 0.8391], ["O", 0.2208, 0.7558, 0.7552], ["O", 0.4193, 0.843, 0.7216], ["O", 0.8435, 0.1749, 0.9583], ["O", 0.6553, 0.3225, 0.9577], ["O", 0.0109, 0.6, 0.7244], ["Hf", 0.8315, 0.486, 0.7009], ["O", 0.205, 0.4919, 0.7924], ["O", 0.7275, 0.9897, 0.8485], ["O", 0.267, 0.3018, 0.7257], ["O", 0.8556, 0.1617, 0.6726], ["O", 0.5792, 0.7201, 0.8374], ["O", 0.0118, 0.0336, 0.9563], ["Hf", 0.6328, 0.7952, 0.8784], ["O", 0.6506, 0.3228, 0.6751], ["Sn", 0.1909, 0.3192, 0.7673], ["Hf", 0.5126, 0.5562, 0.8063], ["Hf", 0.7299, 0.182, 0.7574], ["O", 0.7292, 0.637, 0.7868], ["O", 0.6675, 0.6133, 0.8946], ["O", 0.8354, 0.8868, 0.8946], ["Sn", 0.2718, 0.7875, 0.8577], ["O", 0.1502, 0.8035, 0.9602], ["O", 0.3172, 0.6443, 0.6732], ["O", 0.187, 0.5155, 0.7198], ["Sn", 0.9666, 0.8295, 0.8689], ["O", 0.3492, 0.067, 0.7899], ["O", 0.0203, 0.334, 0.7541], ["Hf", 0.089, 0.5521, 0.7634], ["O", 0.1603, 0.8807, 0.8491], ["O", 0.3507, 0.701, 0.9587], ["O", 0.816, 0.6451, 0.9587], ["Hf", 0.5534, 0.8806, 0.8148], ["O", 0.2417, 0.1358, 0.8961], ["Hf", 0.1669, 0.0167, 0.8141], ["Sn", 0.1747, 0.4563, 0.8368], ["O", 0.8259, 0.3172, 0.7219], ["O", 0.5388, 0.3338, 0.8995], ["O", 0.8478, 0.6249, 0.8501], ["O", 0.0157, 0.2007, 0.9136], ["O", 0.5168, 0.7209, 0.7821], ["O", 0.1642, 0.3399, 0.6728], ["O", 0.6958, 0.8273, 0.6732], ["Sn", 0.179, 0.1937, 0.9325], ["O", 0.1687, 0.8047, 0.6731], ["O", 0.5024, 0.0089, 0.6717], ["O", 0.9954, 0.7662, 0.9062], ["O", 0.0994, 0.1457, 0.7935], ["O", 0.49, 0.6936, 0.913], ["O", 0.721, 0.0239, 0.7296], ["Hf", 0.0709, 0.6664, 0.9285], ["O", 0.8014, 0.2163, 0.8989], ["O", 0.9866, 0.4937, 0.9607], ["O", 0.5505, 0.97, 0.7731], ["O", 0.7118, 0.8467, 0.9579], ["Hf", 0.4465, 0.8652, 0.9236], ["O", 0.1893, 0.3515, 0.9608], ["Sn", 0.7361, 0.4703, 0.8819], ["O", 0.4839, 0.0603, 0.9017], ["Hf", 0.6644, 0.6419, 0.6992], ["O", 0.7547, 0.8104, 0.7291], ["O", 0.8858, 0.485, 0.9081], ["O", 0.4916, 0.6283, 0.7218], ["Hf", 0.9055, 0.0934, 0.8195], ["O", 0.2973, 0.0254, 0.7205], ["Hf", 0.1557, 0.0905, 0.7074], ["Sn", 0.8837, 0.8367, 0.7666], ["O", 0.4846, 0.0079, 0.9577], ["O", 0.0343, 0.8462, 0.792], ["Hf", 0.645, 0.1006, 0.8724], ["O", 0.4944, 0.5037, 0.6724], ["O", 0.3498, 0.7875, 0.8174], ["O", 0.6729, 0.3198, 0.7868], ["O", 0.5418, 0.0607, 0.8307], ["Hf", 0.3683, 0.9592, 0.7552], ["Sn", 0.0009, 0.324, 0.7024], ["Hf", 0.9471, 0.347, 0.927], ["O", 0.5805, 0.4346, 0.8292], ["Hf", 0.7838, 0.5153, 0.808], ["O", 0.7079, 0.5274, 0.7251], ["Hf", 0.2209, 0.7163, 0.7039], ["Sn", 0.4834, 0.1473, 0.6945], ["O", 0.8064, 0.1678, 0.7964], ["O", 0.6533, 0.9576, 0.9091], ["O", 0.3278, 0.1689, 0.6734], ["O", 0.3848, 0.3963, 0.7822], ["O", 0.547, 0.1475, 0.7365], ["O", 0.4905, 0.5302, 0.9591]]}, "definitions": "The barrier for holes is the channel's valence edge less the insulator's, and that for electrons is the insulator's conduction edge less the channel's. By our own rule, the glass's valence edge passes over one filled level for every 20 anions, which in oxides usually puts it 0.2 to 0.7 eV under the highest, and with nitrogen can put it further. Its conduction edge passes over up to as many empty levels that are spread over fewer than ten atoms.", "run_times": ["r²SCAN and HSE06 on the channel's crystal (4 atoms): 11 s on 16 vCPUs (Intel Xeon).", "melt, quench and vibrations of the glass with PET-MAD, 6 runs (105 atoms): 2,348 to 2,529 s each on 4 vCPUs (AMD EPYC).", "r²SCAN relaxation of the glass in the DFT code, 6 runs (105 atoms): 312 to 804 s each on 16 vCPUs (AMD EPYC, Intel Xeon).", "levels of the glass in the DFT code, once with HSE06 and twice with dielectric-dependent PBE0, 6 runs (105 atoms): 402 to 939 s each on 16 vCPUs (AMD EPYC, Intel Xeon).", "melt and quench of the insulator on the channel with PET-MAD, 10 runs (282 atoms): 832 to 1,632 s each on 16 vCPUs (AMD EPYC, Intel Xeon).", "r²SCAN relaxation of the stack in the DFT code, 10 runs (372 atoms): 363 to 1,098 s each on 16 vCPUs (AMD EPYC, Intel Xeon)."]}